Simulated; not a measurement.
{"formula": "Ba2AlSnSe5", "space_group": "Cmc2_1", "property": "Mössbauer parameters", "of": {"nucleus": "119Sn"}, "method": {"name": "r²SCAN+rVV10", "program": "dft", "known_error": "In our tests its isomer shifts missed 27 measured ones by 0.12 mm/s on average, and its splittings were typically a quarter off, and too large for tin(II)."}, "notes": ["The parameters are for atoms at rest. Velocities are for the γ ray of 23.87 keV. The splitting has the sign of eQVzz, for the excited level's tabulated quadrupole moment Q of −132 mb (Stone, IAEA, INDC(NDS)-0833, 2021).", "The isomer shift is against CaSnO₃ or SnO₂, from the density at the nucleus by a straight line that is fitted to the measured shifts of 27 sites. How well it ranks similar crystals hasn't been tested.", "Spin–orbit coupling is left out, which can move the gradients at and beside Sn. In our tests it moved some heavy elements' by next to nothing, and Bi's in Bi₂Se₃ by over half."], "structure": {"cell": {"a": 4.192, "b": 18.833, "c": 13.182}, "sites": [["Ba", "4a", 0, 0.1143, 0], ["Ba", "4a", 0, 0.1278, 0.3661], ["Al", "4a", 0, 0.4399, 0.2522], ["Sn", "4a", 0, 0.2116, 0.6562], ["Se", "4a", 0, 0.0423, 0.6536], ["Se", "4a", 0, 0.2879, 0.016], ["Se", "4a", 0, 0.3164, 0.3068], ["Se", "4a", 0, 0.3516, 0.6809], ["Se", "4a", 0, 0.5014, 0.407]], "relaxed_in": "r²SCAN+rVV10", "starting_structure": "a calculated one from the Alexandria database"}, "values": {"sites": {"Sn": {"isomer_shift_mm_per_s": 2.75, "quadrupole_splitting_mm_per_s": 0.44, "Vzz_1e21_V_per_m2": -5.19, "asymmetry": 0.41, "Vzz_axis": "towards a neighbouring Se"}}}, "ground_state": {"method": "r²SCAN+rVV10", "program": "dft", "energy_above_hull_meV_per_atom": 56, "magnetic_order": "none"}, "notes_on_the_results": {"notes": ["By Löwdin's projections, Sn's valence shell holds 1.59 s and 1.85 p electrons, of which the p orbital along the axis of Vzz holds 0.64 electrons, and the two across it 0.61 each on average. These counts move charge from anions to cations, so they compare only between sites with like neighbours, and to about 0.03 electron. In our tests an imbalance of under 0.2 electron followed the gradient poorly. In a few test crystals an s electron was worth about +3.6 mm/s of shift, and a p electron −0.4."]}, "run_times": {"this_property": ["r²SCAN+rVV10 single point with electric field gradients, 2 runs (18 atoms): 43 s (432 k-points) and 46 s (180 k-points) on 16 vCPUs (AMD EPYC).", "r²SCAN+rVV10 single point (18 atoms, 180 k-points): 59 s on 16 vCPUs (AMD EPYC).", "Together these used 39 vCPU-minutes."]}}